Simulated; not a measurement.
{"formula": "CoSb2F12", "space_group": "P-1", "property": "Bader charges", "method": {"name": "r²SCAN+U+rVV10 (U = 2.3 eV on Co), with Bader's analysis of the density", "program": "our DFT code", "known_error": "In our tests on over 100 crystals, our DFT code's and VASP's mean charges of an element differed by 0.01 e in the median, and by about 0.3 e at most, in perchlorates, where our DFT code's match a calculation with all the electrons."}, "notes": ["Sites are numbered by element in the order of the structure's list, and are given only where an element's atoms differ by 0.05 e or more.", "A Bader charge is not an oxidation state: in a salt it's usually smaller, and in an alloy it also counts how the atoms share the space.", "Our own script averages the atoms' charges, and gives any maximum of the density on a bond between two like atoms of a non-metal or metalloid to those atoms.", "The values leave out spin–orbit coupling.", "The remaining notes are on the crystal's structure and ground state.", "In our tests on five chlorides and bromides, the gap in r²SCAN with a U was up to 1.5 eV too narrow. We have tested no fluoride, whose gap may be several eV too narrow.", "r²SCAN+U+rVV10 can choose the wrong magnetic order, or give one to a crystal that really has none."], "values": {"mean_charges_e": {"Co": 1.61, "Sb": 3.4, "F": -0.7}, "charges_of_unlike_sites_e": {"F1": -0.67, "F2": -0.73, "F3": -0.72, "F4": -0.73, "F5": -0.68, "F6": -0.68}, "mean_basin_volumes_Å3": {"Co": 9.1, "Sb": 8.3, "F": 13.9}}, "structure": {"cell": {"a": 4.948, "b": 5.365, "c": 8.515, "alpha": 74.48, "beta": 89.87, "gamma": 62.85}, "sites": [["Co", "1a", 0, 0, 0], ["Sb", "2i", 0.2616, 0.5109, 0.7323], ["F", "2i", 0.0354, 0.2583, 0.4499], ["F", "2i", -0.0016, 0.7318, 0.8698], ["F", "2i", 0.0683, 0.2626, 0.7987], ["F", "2i", 0.463, 0.7441, 0.061], ["F", "2i", 0.453, 0.7439, 0.7138], ["F", "2i", 0.4606, 0.7458, 0.3699]], "relaxed_in": "r²SCAN+U+rVV10 (U = 2.3 eV on Co)", "starting_structure": "a guess, made by putting other elements into another crystal's structure, and relaxing or resizing it with learned potentials"}, "ground_state": {"method": "r²SCAN+U+rVV10", "program": "our DFT code", "energy_above_hull_meV_per_atom": 0, "magnetic_order": "antiferromagnetic"}, "run_times": {"this_property": ["Our DFT code, r²SCAN+U+rVV10 single point with Bader charges (30 atoms, 128 k-points, spin-polarised): 1.8 min on 16 vCPUs (AMD EPYC)."]}}